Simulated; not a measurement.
{"formula": "IrAg2Zn5", "space_group": "I4/mmm", "property": "Mössbauer parameters", "of": {"nucleus": "193Ir"}, "method": {"name": "r²SCAN", "program": "dft", "known_error": "These runs use's own PAW data, which differ from the ground state's."}, "notes": ["Spin–orbit coupling is left out, which can move the gradients at and beside Ir. In our tests it moved some heavy elements' by next to nothing, and Bi's in Bi₂Se₃ by over half."], "values": {"sites": {"Ir": {"isomer_shift_mm_per_s": -0.55, "quadrupole_splitting_mm_per_s": -0.79, "Vzz_1e21_V_per_m2": -5.13, "asymmetry": 0, "Vzz_axis": "along c"}}}, "structure": {"cell": {"a": 3.968, "c": 14.799}, "sites": [["Ir", "2a", 0, 0, 0], ["Ag", "4e", 0, 0, 0.245], ["Zn", "2b", 0, 0, 0.5], ["Zn", "8g", 0, 0.5, 0.1175]], "relaxed_in": "r²SCAN", "starting_structure": "a calculated one from the Alexandria database"}, "ground_state": {"method": "r²SCAN", "program": "dft", "energy_above_hull_meV_per_atom": 33, "magnetic_order": "none"}, "notes_on_the_results": {"notes": ["The parameters are for atoms at rest. Velocities are for the γ ray of 73 keV. The splitting has the sign of eQVzz, for the ground level's tabulated quadrupole moment Q of +751 mb (Stone, IAEA, INDC(NDS)-0833, 2021).", "By Löwdin's projections in the DFT code, Ir's d orbitals hold 8.64 electrons, and dxy + dx²−y² − (dxz + dyz)/2 − dz² is +0.01, with z along the axis of Vzz. These counts move charge from anions to cations, so they compare only between sites with like neighbours, and to about 0.03 electron. A positive imbalance makes Vzz more positive, but uneven p orbitals, which aren't counted, often outweigh it.", "The isomer shift is against Ir metal, from the density at the nucleus by a straight line that is fitted to the measured shifts of 7 sites. So few sites make the known error itself unsure, and five of them are complex ions, which we calculated in salts of our own choice."]}, "run_times": {"this_property": ["r²SCAN single point with electric field gradients (8 atoms, 3,456 k-points): 42 s on 4 vCPUs (Intel Xeon).", "r²SCAN single point with electric field gradients on a coarser k-mesh as a check (8 atoms, 1,728 k-points): 56 s on 4 vCPUs (Intel Xeon).", "r²SCAN single point (8 atoms, 800 k-points): 20 s on 4 vCPUs (AMD EPYC).", "Together these used 7.9 vCPU-minutes."]}}